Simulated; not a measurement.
{"material": "amorphous Ta₇₄Ti₂₆ oxide", "family": "optical oxide films and glasses", "design": {"base": "Ta", "second": "Ti", "second_percent": 26, "third": null, "third_percent": 0, "fourth": null, "fourth_percent": 0}, "nominal_atomic_percent": {"O": 70.33, "Ta": 21.96, "Ti": 7.72}, "method": "One cell of this glass, which learned potentials quenched from the melt and DFT then relaxed. One cell's values scatter about the glass's. Springs kept the hot anions from pairing. So fast a quench leaves more disorder than a real glass has, and the composition may really crystallise or unmix. VASP then calculated the cells in r²SCAN+rVV10 at one k-point, without spin. A cell counts as relaxed if no force is over 0.15 eV/Å. A learned potential proposes how the ions follow a strain or a field, and directions in which it slides are pinned. That can leave one cell's modulus a fifth too high. The moduli are Voigt's averages, an upper bound. Neighbours are counted within 1.32 times the cation's usual distance to its three nearest anions, and their means are over the cations. The mean bond length averages each kind of bond's median. The formation energy is from the elements' crystals and molecules, whose runs had their own cutoff and k-meshes, with no correction. The electrons' responses are plain r²SCAN's. The spectrum is of independent electrons on a finer mesh, with the empty bands raised by HSE06's shift. Tauc's line is fitted where α is 30,000 to 200,000 per cm, and no gap is given where it ends well below the cells' lowest transitions. The index is at 633 nm, from ε∞ in a finite field, with that spectrum's dispersion.", "check_against_measurements": {"summary": "Against measurements on dense films and bulk glasses of oxides and oxynitrides, this method's mean error, and its root-mean-square error in a change, were: density 1% low and 5% (45 cases); Young's modulus 18% low and 21% (29 cases); index 1% high and 3% (34 cases); dielectric constant κ 3% low and 37% (76 cases); Tauc gap 13% low and 23% (31 cases, and 1 with no value). Over amorphous materials of all sorts, they were 1% high and 2% for 50 bond lengths, and 1% high and 13% for 53 coordination numbers. No formation energy or thermal conductivity was compared.", "properties": {"density": {"bar": "met", "least_change_taken_as_resolved": "12%"}, "Young's modulus": {"bar": "missed, with an error in a change of 21% (23% among films), against a bar of 11% and 64% for predicting no change", "least_change_taken_as_resolved": "26%"}, "refractive index": {"bar": "missed, with an error in a change of 4.1% among films, against a bar of 3.5% and 19% for predicting no change", "least_change_taken_as_resolved": "7%"}, "dielectric constant κ": {"bar": "missed, with an error in a change of 37% (45% among films), against a bar of 15% and 90% for predicting no change", "least_change_taken_as_resolved": "57%"}, "Tauc gap": {"bar": "missed, with an error in a change of 23%, against a bar of 9% and 39% for predicting no change", "least_change_taken_as_resolved": "26%"}, "mean bond length": {"bar": "missed, with an error in a change of 2.7% among films, against a bar of 2% and 22% for predicting no change", "least_change_taken_as_resolved": "4%"}, "mean coordination number": {"bar": "missed, with an error in a change of 13% (15% among films), against a bar of 10% and 69% for predicting no change", "least_change_taken_as_resolved": "17%"}}}, "atoms_in_the_cell": {"O": 69, "Ta": 22, "Ti": 7}, "density_g_per_cm3": 7.005, "youngs_modulus_gpa": 97.262, "mean_coordination": 5.69, "mean_bond_length_angstrom": 1.957, "formation_energy_ev_per_atom": -3.082, "static_dielectric_constant": 20.723, "refractive_index": 2.193, "tauc_gap_ev": 4.402, "bulk_modulus_gpa": 87.882, "shear_modulus_gpa": 36.966, "electronic_dielectric_constant": 4.593, "hse06_gap_between_levels_at_gamma_ev": 4.523, "failures": [], "structure_from_the_learned_potential": {"cubic_cell_side_angstrom": 10.918, "positions_angstrom": {"O": [[6.483, 2.423, 5.475], [8.008, 10.583, 1.58], [5.028, 2.513, 2.239], [9.903, 8.421, 9.313], [1.84, 0.448, 4.148], [10.516, 10.224, 7.053], [6.42, 5.377, 2.87], [2.472, 10.345, 6.975], [0.601, 6.849, 3.621], [7.986, 3.78, 9.177], [5.711, 7.386, 0.912], [1.081, 9.065, 5.038], [4.143, 8.391, 10.205], [9.591, 0.722, 4.728], [5.116, 7.778, 8.181], [5.371, 4.884, 5.312], [10.787, 7.903, 1.226], [8.575, 1.873, 6.921], [1.483, 1.515, 1.284], [7.035, 1.196, 10.252], [9.313, 5.422, 7.923], [7.567, 7.625, 8.443], [2.134, 4.522, 0.916], [7.707, 9.443, 6.768], [6.893, 9.334, 10.173], [8.147, 4.264, 1.052], [4.287, 1.851, 10.879], [0.618, 5.753, 6.133], [5.12, 10.14, 1.233], [4.047, 10.711, 8.928], [7.99, 4.297, 5.473], [7.466, 1.446, 3.576], [9.281, 8.74, 3.535], [3.593, 4.566, 2.725], [1.9, 8.814, 9.233], [7.083, 9.888, 4.082], [2.653, 7.741, 6.878], [5.875, 4.699, 7.836], [9.6, 1.178, 9.292], [10.595, 10.593, 2.533], [0.257, 10.28, 10.83], [4.661, 0.146, 3.988], [10.888, 5.133, 1.985], [4.191, 2.718, 4.866], [6.959, 6.072, 10.11], [10.244, 3.695, 5.831], [9.395, 3.197, 3.43], [6.156, 2.11, 7.914], [9.978, 7.591, 6.399], [2.693, 7.012, 1.584], [10.9, 3.448, 10.679], [1.698, 4.101, 4.344], [4.379, 8.398, 3.194], [8.875, 6.21, 4.261], [9.717, 1.769, 1.095], [0.949, 6.389, 10.045], [3.126, 4.406, 6.442], [5.259, 4.682, 0.496], [1.572, 1.398, 9.453], [3.715, 2.3, 7.576], [4.995, 9.296, 6.295], [6.24, 7.551, 4.931], [8.34, 6.826, 1.655], [7.491, 6.343, 6.532], [1.156, 1.819, 6.309], [2.903, 6.418, 4.374], [2.471, 9.62, 1.517], [3.069, 3.68, 9.858], [1.037, 4.077, 8.138]], "Ta": [[3.943, 3.586, 0.889], [1.445, 0.036, 2.368], [3.406, 1.553, 9.257], [8.546, 2.374, 5.102], [7.875, 2.031, 8.749], [8.772, 10.552, 3.304], [5.171, 3.301, 6.786], [10.902, 1.203, 10.609], [4.077, 8.506, 1.263], [5.374, 9.329, 4.451], [1.315, 4.538, 9.937], [6.919, 5.776, 4.592], [3.467, 8.993, 8.228], [9.531, 5.542, 6.093], [9.731, 3.601, 1.665], [1.103, 10.836, 5.916], [9.332, 8.863, 7.526], [1.851, 5.672, 2.55], [1.27, 3.684, 6.244], [0.447, 8.311, 10.434], [1.557, 7.291, 5.418], [5.522, 1.772, 3.826]], "Ti": [[7.485, 5.484, 8.426], [9.787, 7.228, 2.709], [6.659, 10.7, 0.39], [6.058, 7.774, 9.925], [6.503, 8.02, 6.894], [6.969, 5.769, 1.116], [3.576, 4.55, 4.609]]}}, "structure_relaxed_by_dft": {"cubic_cell_side_angstrom": 10.871, "positions_angstrom": {"O": [[6.437, 2.409, 5.484], [7.955, 10.488, 1.584], [5.03, 2.483, 2.203], [9.896, 8.376, 9.311], [1.838, 0.427, 4.079], [10.487, 10.172, 7.033], [6.357, 5.353, 2.873], [2.459, 10.297, 6.928], [0.607, 6.79, 3.621], [7.928, 3.755, 9.151], [5.691, 7.351, 0.917], [1.084, 9.017, 4.987], [4.132, 8.336, 10.146], [9.587, 0.716, 4.732], [5.125, 7.719, 8.146], [5.384, 4.868, 5.308], [10.767, 7.876, 1.257], [8.501, 1.856, 6.929], [1.469, 1.536, 1.275], [6.973, 1.259, 10.309], [9.302, 5.389, 7.932], [7.581, 7.615, 8.405], [2.098, 4.45, 0.911], [7.704, 9.425, 6.735], [6.846, 9.359, 10.084], [8.044, 4.206, 1.032], [4.267, 1.818, 10.815], [0.638, 5.693, 6.117], [5.064, 10.093, 1.255], [4.097, 10.676, 8.838], [7.958, 4.282, 5.493], [7.448, 1.42, 3.6], [9.236, 8.686, 3.558], [3.595, 4.524, 2.694], [1.905, 8.815, 9.179], [7.022, 9.843, 4.069], [2.65, 7.699, 6.85], [5.85, 4.695, 7.821], [9.501, 1.116, 9.273], [10.532, 10.538, 2.511], [0.265, 10.258, 10.813], [4.596, 0.16, 4.007], [10.803, 5.127, 1.971], [4.168, 2.747, 4.82], [6.967, 6.086, 10.077], [10.219, 3.659, 5.811], [9.312, 3.209, 3.419], [6.016, 2.094, 7.967], [10.011, 7.552, 6.373], [2.693, 6.941, 1.587], [10.815, 3.437, 10.603], [1.698, 4.124, 4.272], [4.307, 8.372, 3.194], [8.868, 6.171, 4.255], [9.66, 1.75, 1.107], [0.983, 6.374, 10.006], [3.152, 4.444, 6.383], [5.247, 4.663, 0.456], [1.581, 1.375, 9.398], [3.607, 2.311, 7.453], [4.956, 9.276, 6.311], [6.2, 7.523, 4.925], [8.305, 6.774, 1.657], [7.498, 6.339, 6.512], [1.157, 1.807, 6.238], [2.922, 6.41, 4.336], [2.409, 9.524, 1.398], [3.084, 3.675, 9.782], [1.061, 4.04, 8.076]], "Ta": [[3.937, 3.552, 0.863], [1.43, 0.014, 2.304], [3.411, 1.558, 9.164], [8.508, 2.36, 5.106], [7.78, 2.006, 8.745], [8.733, 10.497, 3.307], [5.118, 3.309, 6.757], [10.845, 1.226, 10.545], [4.029, 8.431, 1.263], [5.315, 9.298, 4.452], [1.314, 4.523, 9.879], [6.937, 5.77, 4.57], [3.49, 8.965, 8.173], [9.516, 5.508, 6.096], [9.647, 3.586, 1.642], [1.083, 10.787, 5.859], [9.316, 8.806, 7.521], [1.817, 5.586, 2.555], [1.307, 3.663, 6.187], [0.503, 8.309, 10.417], [1.548, 7.251, 5.396], [5.492, 1.765, 3.816]], "Ti": [[7.463, 5.469, 8.397], [9.756, 7.19, 2.688], [6.593, 10.668, 0.423], [6.047, 7.777, 9.887], [6.502, 8.016, 6.865], [6.909, 5.74, 1.113], [3.638, 4.606, 4.562]]}}, "run_times": ["melt and quench on the learned potential PET-MAD-S 1.6 (with VASP's single points, to correct its pressure), 6 runs (98 to 101 atoms): 7,292 to 8,422 s each on 4 vCPUs (AMD EPYC).", "r²SCAN+rVV10 relaxation in VASP, 6 runs (98 to 101 atoms): 612 to 6,377 s each on 16 vCPUs (AMD EPYC).", "r²SCAN response to a field in VASP, 4 runs (98 to 101 atoms): 1,317 to 2,195 s each on 16 vCPUs (AMD EPYC, Intel Xeon).", "r²SCAN response to a field in VASP (again, by damped steps, as the Born charges had missed their sum rule), 2 runs (101 atoms): 2,015 to 2,637 s each on 16 vCPUs (Intel Xeon).", "r²SCAN+rVV10 force constants in VASP, 4 runs (98 to 101 atoms): 597 to 1,567 s each on 16 vCPUs (AMD EPYC, Intel Xeon).", "r²SCAN+rVV10 elastic constants in VASP, with no result: 1,687 s on 16 vCPUs (AMD EPYC).", "HSE06 levels in VASP, 4 runs (98 to 101 atoms): 348 to 544 s each on 16 vCPUs (AMD EPYC).", "r²SCAN optical spectrum in VASP, 4 runs (98 to 101 atoms): 574 to 835 s each on 16 vCPUs (AMD EPYC, Intel Xeon).", "r²SCAN+rVV10 elastic constants in VASP, 5 runs (98 to 101 atoms): 982 to 1,559 s each on 16 vCPUs (AMD EPYC, Intel Xeon)."]}